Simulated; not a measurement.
{"formula": "Y6Ge3S14", "space_group": "P3", "property": "spin–orbit splittings at the band edges", "method": {"name": "r²SCAN with spin–orbit coupling", "program": "dft", "known_error": "In our tests on 11 semiconductors with no atom heavier than tellurium, r²SCAN's split-off energies were typically 5% under the measured ones (in Carrier and Wei, arXiv:cond-mat/0403409), while its gaps are usually too narrow, and its spin splittings have had only one test against measurement (Sakano et al., arXiv:1205.3005)."}, "notes": ["The bands, and so the gap, were made self-consistent with spin–orbit coupling, with no atom moved.", "Coordinates of k are in the reciprocal axes of the conventional cell.", "The remaining notes are on the crystal's structure and ground state.", "The gap in r²SCAN is typically 20 to 30% too narrow, by our tests."], "values": {"r²SCAN_gap_without_the_coupling_eV": 1.51, "r²SCAN_gap_with_the_coupling_eV": 1.5, "valence_top_at": "near k = (0.33, 0.33, 0.08)", "conduction_bottom_at": "near k = (0, 0, 0.35)", "valence_spin_splitting_meV": 6, "conduction_spin_splitting_meV": 2}, "structure": {"cell": {"a": 9.822, "c": 5.906}, "sites": [["Y", "3d", 0.0256, 0.4714, 0], ["Y", "3d", 0.3034, 0.193, 0.5149], ["Ge", "1a", 0, 0, 0.0908], ["Ge", "1b", "1/3", "2/3", 0.5789], ["Ge", "1c", "2/3", "1/3", 0.2234], ["S", "1a", 0, 0, 0.7177], ["S", "1b", "1/3", "2/3", 0.2072], ["S", "3d", 0.0896, 0.2351, 0.2494], ["S", "3d", 0.1889, 0.7569, 0.7404], ["S", "3d", 0.4047, 0.2293, 0.9513], ["S", "3d", 0.515, 0.0786, 0.4466]], "relaxed_in": "r²SCAN", "starting_structure": "a calculated one from the Alexandria database"}, "ground_state": {"method": "r²SCAN", "program": "dft", "energy_above_hull_meV_per_atom": 27, "magnetic_order": "none"}, "notes_on_the_results": {"notes": ["Without the coupling, neither edge is a threefold level that lies clear of the other bands, so no split-off energy is given.", "Spins at the valence edge: the band's two branches lie 5.6 meV apart. The edge is a valley away from the k-points at which time reversal makes them meet, so it has no linear coefficient.", "Spins at the conduction edge: the band's two branches lie 2.4 meV apart. The edge lies 0.155 Å⁻¹ from A, where time reversal makes them meet, and 214 meV lower than the band there. That is more than the splitting, so the edge has been moved by something else, and no linear coefficient describes it. Close to A the band's branches part by 2αk, with α of 0.26 eV Å along [0 0 1] and next to nothing across it, which doesn't count as the edge's."]}, "run_times": {"this_property": ["r²SCAN+SOC single point with band energies (23 atoms, 24 k-points, with a search for the band edges over many further k-points): 83 s on 16 vCPUs (AMD EPYC)."]}}